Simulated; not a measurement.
{"formula": "LaBO3", "space_group": "Pnma", "property": "Seebeck coefficient against doping and temperature", "of": {"carriers": "holes"}, "method": {"name": "Boltzmann equation at a constant relaxation time, on HSE06's bands with spin–orbit coupling", "program": "The DFT code and BoltzTraP2 26.3.1", "known_error": "In our only tests with gaps over 1 eV in r²SCAN, on three oxides and TiCoSb, whose gaps reach 2.2 eV, it fell short of all 14 measured coefficients, typically by a third. Our tests had bands that were fitted to HSE06's levels at fewer k-points. Our checks add no k-points between the lines that a note describes, so a value can occasionally be off by several times what they show, above all where many bands cross near an edge, as in a supercell."}, "notes": ["Each mass is that of one parabolic band with as many holes and the same conductivity or Seebeck coefficient.", "While one sign of carrier conducts, the coefficient depends on how the relaxation time changes with energy, and not on its length. The second set of values has scattering in proportion to the density of states, which in doped crystals missed measurements by more, nearly always falling short, and sometimes had the wrong sign.", "Doping only moves the Fermi level in the static crystal's bands, which is crude at 10²¹ per cm³. Phonon drag and polarons are left out, and whether the crystal can be so doped or so heated isn't calculated.", "The remaining notes are on the crystal's structure and ground state.", "The gap in r²SCAN is typically 20 to 30% too narrow, by our tests."], "caution": "Some of these results are doubtful; see the notes after them.", "structure": {"cell": {"a": 5.864, "b": 5.116, "c": 8.266}, "sites": [["La", "4c", 0.2436, 0.25, 0.0845], ["B", "4c", 0.0825, 0.25, 0.7395], ["O", "4c", 0.0958, 0.25, 0.5742], ["O", "8d", 0.0869, 0.0183, 0.8236]], "relaxed_in": "r²SCAN", "starting_structure": "a measured one from the Crystallography Open Database"}, "values": {"net_doping_per_cm3": [1e+18, 1e+19, 1e+20, 1e+21], "seebeck_coefficient_microvolt_per_K": {"300 K": [708, 510, 313, 123], "600 K": [766, 568, 370, 171], "900 K": [798, 600, 401, 203]}, "seebeck_coefficient_with_scattering_by_density_of_states_microvolt_per_K": {"300 K": [673, 476, 282, 114], "600 K": [751, 553, 355, 162], "900 K": [783, 585, 386, 188]}, "seebeck_coefficient_by_axis_microvolt_per_K": {"a": {"300 K": [691, 493, 298, 131], "600 K": [775, 577, 379, 188], "900 K": [849, 650, 453, 265]}, "b": {"300 K": [710, 511, 314, 125], "600 K": [771, 573, 374, 177], "900 K": [801, 603, 404, 205]}, "c": {"300 K": [706, 508, 311, 119], "600 K": [753, 555, 356, 154], "900 K": [784, 585, 387, 187]}}, "conductivity_over_relaxation_time_1e18_per_ohm_m_s": {"300 K": [0.014, 0.14, 1.4, 13], "600 K": [0.012, 0.12, 1.2, 12], "900 K": [0.011, 0.11, 1.1, 10]}, "conductivity_over_relaxation_time_by_axis_1e18_per_ohm_m_s": {"a": {"300 K": [0.00098, 0.0098, 0.095, 0.82], "600 K": [0.00083, 0.0083, 0.083, 0.79], "900 K": [0.00083, 0.0083, 0.083, 0.82]}, "b": {"300 K": [0.029, 0.29, 2.9, 27], "600 K": [0.026, 0.26, 2.6, 25], "900 K": [0.023, 0.23, 2.3, 22]}, "c": {"300 K": [0.012, 0.12, 1.2, 11], "600 K": [0.0097, 0.097, 0.97, 8.9], "900 K": [0.008, 0.08, 0.79, 7.2]}}, "fermi_level_below_the_valence_band_top_eV": {"300 K": [-0.15, -0.09, -0.03, 0.05], "600 K": [-0.35, -0.23, -0.11, 0.03], "900 K": [-0.57, -0.39, -0.21, -0.01]}, "conductivity_mass_in_electron_masses": {"300 K": [2.0, 2.0, 2.0, 2.2], "600 K": [2.3, 2.3, 2.3, 2.4], "900 K": [2.6, 2.6, 2.6, 2.8]}, "seebeck_mass_in_electron_masses": {"300 K": [5.3, 5.3, 5.2, 4.7], "600 K": [4.1, 4.1, 4.1, 3.7], "900 K": [3.5, 3.5, 3.5, 3.3]}, "highest_power_factor_over_relaxation_time_1e10_W_per_m_K2_s": {"300 K": 22, "600 K": 34, "900 K": 42}, "doping_at_that_power_factor_per_cm3": {"300 K": 6e+20, "600 K": 9e+20, "900 K": 1e+21}, "seebeck_coefficient_at_that_power_factor_microvolt_per_K": {"300 K": 166, "600 K": 181, "900 K": 203}, "gap_of_these_bands_eV": 6.68}, "ground_state": {"method": "r²SCAN", "program": "dft", "energy_above_hull_meV_per_atom": 0, "magnetic_order": "none"}, "notes_on_the_results": {"notes": ["HSE06's levels were calculated at every k-point. A rough fit to them, from r²SCAN's bands, served only to choose the first of those k-points.", "The bands have a gap of 6.68 eV, against a gap of 5.25 eV in r²SCAN with spin–orbit coupling. HSE06 places f bands only roughly, so these results would be unreliable if the narrow f bands of La lay near a band edge, which this calculation doesn't tell.", "Within 0.3 eV of their top, the valence bands have maxima at the zone-boundary point k = (0.5, 0, 0) (one valley, shared by 2 bands), at the zone-boundary point k = (0, 0, 0.5) (one valley, 0.08 eV lower) and at a point near k = (0.03, 0, 0.23) (2 valleys, 0.27 eV lower). Here k is in the reciprocal axes of the conventional cell. Valleys with a barrier of under 15 meV between them count as one. Where two bands cross, the interpolation can make the crossing look like a valley.", "The sums count the calculated bands' states within 1.2 eV of the band edges, with BoltzTraP2's limit on the Fermi function's argument (fd._FD_XMAX) set to 60. For the second set, our script finds the mean squared velocity at each energy in bins of 0.005 meV, on up to eight randomly shifted k-meshes.", "BoltzTraP2 interpolated the bands from 347 k-points that symmetry leaves distinct, and misses further points near the edges by about 1 meV. The crystal's lattice planes lie up to 8.3 Å apart, so each k-point near a band edge was put on a line of 12 across the zone, at right angles to those planes. As a check, the sums were repeated with lines of half as many, and with a Fourier series that is smoother from one line to the next, each time with other random shifts. That changes the given tables of Seebeck coefficients and conductivities by 2% or less, with a coefficient's size taken as at least 86 μV/K and at most 500.", "The values without an axis are for grains of all orientations side by side. It can conduct under 5% as well along a as it does at best, so the coefficient there is of little use.", "The highest power factor is sought among the dopings of 10¹⁷ to 10²¹ per cm³ that give the coefficient the carriers' own sign, and leave the Fermi level within 0.5 eV of the gap. At 900 K it is still rising at one of those limits."]}, "run_times": {"this_property": ["r²SCAN+SOC single point with band energies, 4 runs (20 atoms, 36 k-points): from 14 s (bands at 8 k-points) to 37 s (bands at 92 k-points) on 16 vCPUs (AMD EPYC), summing to 1.7 min.", "Gaussian-process model of a hybrid's correction to the bands, 5 runs: 1 to 4 s each on 4 vCPUs (Intel Xeon), summing to 11 s.", "HSE06+SOC single point with band energies, 10 runs (20 atoms, 18 k-points, light settings): from 2.2 min (bands at 12 k-points) to 29 min (bands at 73 k-points) on 16 vCPUs, summing to 1.9 h.", "BoltzTraP2, band interpolation and Boltzmann transport, 3 runs (20 atoms, 24 bands): from 55 s to 59 s (both of those: 347 irreducible k-points) on 4 vCPUs (AMD EPYC), summing to 2.9 min.", "BoltzTraP2, band interpolation and search for valleys (20 atoms, 24 bands, 132 irreducible k-points): 4 s on 4 vCPUs (AMD EPYC).", "Together these used 32 vCPU-hours."]}}